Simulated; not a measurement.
{"formula": "LiSrSb", "space_group": "Pnma", "property": "Seebeck coefficient against doping and temperature", "of": {"carriers": "electrons"}, "method": {"name": "Boltzmann equation at a constant relaxation time, on r²SCAN's bands with spin–orbit coupling and without rVV10", "program": "The DFT code and BoltzTraP2 26.3.1", "known_error": "In our tests on 18 doped crystals with gaps under 1 eV in r²SCAN, it missed 76 measured coefficients by 24 μV/K in the median, and nine in ten by under 100. Our checks add no k-points between the lines that a note describes, so a value can occasionally be off by several times what they show, above all where many bands cross near an edge, as in a supercell."}, "notes": ["Each mass is that of one parabolic band with as many electrons and the same conductivity or Seebeck coefficient. Those are of the electrons alone, and count the undoped crystal's own among them.", "The values without an axis are for grains of all orientations side by side.", "While one sign of carrier conducts, the coefficient depends on how the relaxation time changes with energy, and not on its length. The second set of values has scattering in proportion to the density of states, which in doped crystals missed measurements by more, nearly always falling short, and sometimes had the wrong sign.", "Doping only moves the Fermi level in the static crystal's bands, which is crude at 10²¹ per cm³. Phonon drag and polarons are left out, and whether the crystal can be so doped or so heated isn't calculated.", "The remaining notes are on the crystal's structure and ground state.", "Without spin–orbit coupling, a narrow gap in r²SCAN+rVV10 of a compound of Sb, Te, Hg or Tl can be too wide as well as too narrow.", "With spin–orbit coupling a gap in r²SCAN+rVV10 is usually too narrow, so it needn't be nearer the real one than the gap without."], "caution": "Some of these results are doubtful; see the notes after them.", "structure": {"cell": {"a": 8.026, "b": 4.814, "c": 8.43}, "sites": [["Li", "4c", 0.1588, 0.25, 0.0757], ["Sr", "4c", 0.0033, 0.25, 0.7079], ["Sb", "4c", 0.2767, 0.25, 0.4067]], "relaxed_in": "r²SCAN+rVV10", "starting_structure": "a measured one from the Crystallography Open Database"}, "values": {"net_doping_per_cm3": [1e+18, 1e+19, 1e+20, 1e+21], "seebeck_coefficient_microvolt_per_K": {"300 K": [-439, -247, -112, -42], "600 K": [-568, -373, -200, -79], "900 K": [-567, -447, -261, -108]}, "seebeck_coefficient_with_scattering_by_density_of_states_microvolt_per_K": {"300 K": [-381, -189, -31, -18], "600 K": [-471, -275, -102, -32], "900 K": [-367, -340, -159, -45]}, "seebeck_coefficient_by_axis_microvolt_per_K": {"a": {"300 K": [-440, -248, -115, -43], "600 K": [-571, -376, -204, -82], "900 K": [-483, -450, -265, -113]}, "b": {"300 K": [-434, -242, -99, -39], "600 K": [-551, -356, -183, -73], "900 K": [-588, -429, -244, -100]}, "c": {"300 K": [-466, -278, -162, -46], "600 K": [-628, -432, -248, -87], "900 K": [-584, -491, -298, -118]}}, "conductivity_over_relaxation_time_1e18_per_ohm_m_s": {"300 K": [0.064, 0.64, 6.1, 47], "600 K": [0.059, 0.59, 5.6, 45], "900 K": [0.058, 0.53, 5.1, 42]}, "conductivity_over_relaxation_time_by_axis_1e18_per_ohm_m_s": {"a": {"300 K": [0.034, 0.34, 3.2, 26], "600 K": [0.031, 0.31, 3.0, 25], "900 K": [0.034, 0.29, 2.8, 24]}, "b": {"300 K": [0.14, 1.4, 12, 72], "600 K": [0.12, 1.1, 10, 70], "900 K": [0.1, 0.94, 8.8, 65]}, "c": {"300 K": [0.022, 0.23, 3.0, 43], "600 K": [0.031, 0.31, 3.5, 41], "900 K": [0.04, 0.36, 3.7, 38]}}, "undoped_seebeck_coefficient_microvolt_per_K": {"600 K": 55, "900 K": 17}, "undoped_seebeck_coefficient_with_scattering_by_density_of_states_microvolt_per_K": {"600 K": 427, "900 K": 299}, "undoped_seebeck_coefficient_by_axis_microvolt_per_K": {"a": {"600 K": 453, "900 K": 279}, "b": {"600 K": -387, "900 K": -241}, "c": {"600 K": 267, "900 K": null}}, "undoped_conductivity_over_relaxation_time_1e18_per_ohm_m_s": {"600 K": 0.00077, "900 K": 0.026}, "undoped_conductivity_over_relaxation_time_by_axis_1e18_per_ohm_m_s": {"a": {"600 K": 0.0008, "900 K": 0.025}, "b": {"600 K": 0.00097, "900 K": 0.033}, "c": {"600 K": 0.00053, "900 K": 0.021}}, "undoped_carriers_of_each_sign_per_cm3": {"600 K": 5800000000000000.0, "900 K": 2.2e+17}, "fermi_level_above_the_conduction_band_bottom_eV": {"300 K": [-0.06, 0.0, 0.11, 0.32], "600 K": [-0.19, -0.07, 0.07, 0.31], "900 K": [-0.36, -0.18, 0.01, 0.29]}, "conductivity_mass_in_electron_masses": {"300 K": [0.44, 0.44, 0.47, 0.6], "600 K": [0.48, 0.48, 0.5, 0.62], "900 K": [0.53, 0.53, 0.55, 0.67]}, "seebeck_mass_in_electron_masses": {"300 K": [0.65, 0.66, 0.89, 1.4], "600 K": [0.89, 0.9, 1.0, 1.4], "900 K": [1.1, 1.1, 1.1, 1.3]}, "highest_power_factor_over_relaxation_time_1e10_W_per_m_K2_s": {"300 K": 9.6, "600 K": 30, "900 K": 52}, "doping_at_that_power_factor_per_cm3": {"300 K": 3e+20, "600 K": 5e+20, "900 K": 6e+20}, "seebeck_coefficient_at_that_power_factor_microvolt_per_K": {"300 K": -76, "600 K": -111, "900 K": -138}, "with_a_coefficient_of_at_least_100_microvolt_per_K": {"highest_power_factor_over_relaxation_time_1e10_W_per_m_K2_s": {"300 K": 8.5}, "doping_at_that_power_factor_per_cm3": {"300 K": 1e+20}, "seebeck_coefficient_at_that_power_factor_microvolt_per_K": {"300 K": -101}}, "gap_of_these_bands_eV": 0.87}, "ground_state": {"method": "r²SCAN+rVV10", "program": "dft", "energy_above_hull_meV_per_atom": 0, "magnetic_order": "none"}, "notes_on_the_results": {"notes": ["The undoped crystal's own electrons and holes change the coefficient by 10 μV/K or more up to 10¹⁸ per cm³ at 900 K, and the second set's often at heavier doping and lower temperature too. Those values hang on the gap, and on giving electrons and holes the same relaxation time. r²SCAN usually makes a gap too narrow. HSE06 gives these bands a gap of 1.01 eV.", "The bands have a gap of 0.87 eV, against a gap of 1.02 eV without spin–orbit coupling.", "Within 0.3 eV of their bottom, the conduction bands have minima at Γ (one valley) and at the zone-boundary point k = (0, 0.5, 0.5) (one valley, shared by 2 bands, 0.12 eV higher). Here k is in the reciprocal axes of the conventional cell. Valleys with a barrier of under 15 meV between them count as one. Where two bands cross, the interpolation can make the crossing look like a valley.", "The sums count the calculated bands' states within 1.2 eV of the band edges, with BoltzTraP2's limit on the Fermi function's argument (fd._FD_XMAX) set to 60. For the second set, our script finds the mean squared velocity at each energy in bins of 0.005 meV, on up to eight randomly shifted k-meshes.", "BoltzTraP2 interpolated the bands from 524 k-points that symmetry leaves distinct, and misses further points near the edges by about 1 meV. The crystal's lattice planes lie up to 8.4 Å apart, so each k-point near a band edge was put on a line of 16 across the zone, at right angles to those planes. As a check, the sums were repeated with lines of half as many, and with a Fourier series that is smoother from one line to the next, each time with other random shifts. That changes the given tables of Seebeck coefficients and conductivities by 4% or less, with a coefficient's size taken as at least 86 μV/K and at most 500. Any that it changes by over 5%, or doesn't give, is null, as is an axis's coefficient wherever its conductivity is. So is any mass or power factor that rests on one, or itself changes by over 10%, or whose best doping isn't settled.", "The undoped values hang on the gap, and the coefficient above all on the assumption that electrons and holes have the same relaxation time. At 600 K they hold only for a perfect crystal, since a real one's defects can outnumber so few carriers. At 300 K so few carriers cross the gap that they aren't given.", "The highest power factor is sought among the dopings of 10¹⁷ to 10²¹ per cm³ that give the coefficient the carriers' own sign, and leave the Fermi level within 0.5 eV of the gap. At 300 K its coefficient is under 100 μV/K in size, so the carriers' own conduction of heat would leave a poor thermoelectric."]}, "run_times": {"this_property": ["r²SCAN single point, 2 runs (12 atoms): 10 s (45 k-points) and 19 s (128 k-points) on 4 vCPUs (AMD EPYC).", "r²SCAN single point with band energies (12 atoms, 45 k-points, bands at 55 k-points): 7 s on 16 vCPUs (AMD EPYC).", "r²SCAN single point with band energies (12 atoms, 45 k-points, bands at 4 k-points): 9 s on 4 vCPUs (AMD EPYC).", "r²SCAN+SOC single point with band energies, 4 runs (12 atoms, 45 k-points): from 7 s (bands at 4 k-points) to 25 s (bands at 70 k-points) on 16 vCPUs, summing to 75 s.", "r²SCAN+SOC single point with band energies, 2 runs (12 atoms, 45 k-points, bands at 178 k-points): 88 s to 4.3 min each on 16 vCPUs (Intel Xeon).", "BoltzTraP2, band interpolation and Boltzmann transport, 3 runs (12 atoms, 8 bands): from 13 s to 19 s (both of those: 524 irreducible k-points) on 4 vCPUs (AMD EPYC), summing to 50 s.", "BoltzTraP2, band interpolation and search for valleys (12 atoms, 8 bands, 174 irreducible k-points): 8 s on 4 vCPUs (AMD EPYC).", "Together these used 2.0 vCPU-hours."]}}